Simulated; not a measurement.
{"formula": "MnAu2Zn8", "space_group": "Immm", "property": "magnetocrystalline anisotropy and orbital moments", "method": {"name": "r²SCAN with spin–orbit coupling, in the projected form, by second variation, summed by tetrahedra", "program": "dft", "known_error": "On 20 ferromagnetic metals in our tests, given their measured structures and orders, it had the measured easy direction for 16 and the anisotropy constant within a factor of two for 10, but another order can reverse its sign. r²SCAN has no unique form for spins that can tilt. On 60 random magnets with small cells, in the DFT code but with smearing, older PAW data and coarser k-meshes, the spin–orbit part in its multicollinear form, which we trust less, differed from the projected form's by a median of 21%, and had the other sign for 6. In the projected form, second variation came within 10% of self-consistent runs for 56 of the 58 of those that had both."}, "notes": ["The anisotropy field is 2K/M, the magnetic hardness is √(K/μ₀M²), and the bound on the energy product is for a coercivity as large as that field.", "With so heavy an element, second variation can be a third off a self-consistent result.", "The anisotropy is for 0 K, and includes the dipolar energy. We haven't tested the orbital moments against measurements.", "An element's sites are numbered as they come in the structure.", "The remaining notes are on the crystal's structure and ground state.", "r²SCAN can give a metal moments that are too large, or that the real one lacks, and can choose the wrong order."], "values": {"anisotropy_constant_MJ_per_m3": 0.57, "anisotropy_energy_meV_per_magnetic_atom": 0.6, "easy_axis": "a", "hard_axis": "c", "direction_is_clear_of_the_k_point_error": true, "anisotropy_field_T": 6.3, "magnetic_hardness_parameter": 3.68, "bound_on_the_energy_product_kJ_per_m3": 11, "spin_magnetisation_T": 0.23, "orbital_moments_μB": {"spins along a": {"Mn": 0.023, "Au": -0.001}, "spins along b": {"Mn": 0.017, "Au": -0.004}}}, "structure": {"cell": {"a": 4.267, "b": 7.128, "c": 10.911}, "sites": [["Mn", "2a", 0, 0, 0], ["Au", "4i", 0, 0, 0.2898], ["Zn", "4h", 0, 0.2052, 0.5], ["Zn", "4j", 0.5, 0, 0.1472], ["Zn", "8l", 0, 0.301, 0.137]], "relaxed_in": "r²SCAN", "starting_structure": "a calculated one from the Alexandria database"}, "ground_state": {"method": "r²SCAN", "program": "dft", "energy_above_hull_meV_per_atom": 27, "magnetic_order": "ferromagnetic"}, "notes_on_the_results": {"notes": ["Spin–orbit coupling is added to the collinear state by second variation. In r²SCAN the spin moments within atomic spheres are Mn 3.59, Zn2 −0.03 μB.", "The easiest direction is a. Spins along b cost 0.60 meV per magnetic atom more, and along c, the hardest, 1.20. The barrier between the first two is K = 0.57 MJ/m³, to within about 0.10 from the k-points and how they are summed.", "In meV per magnetic atom, the energy along b less that along a is made of +0.53 from spin–orbit coupling in second variation with smearing, +0.04 from removing the smearing and +0.02 from the dipolar fields between the atoms (without a sample's shape). Half the change in each element's spin–orbit energy is Mn −0.28, Au +1.14, Zn −0.21. That splits what two elements cause together equally between them, and would add up to the first part if second order were exact.", "Orbital moments are means over a site's atoms, projected on orthogonalised (Löwdin) atomic orbitals, in second variation, and positive where parallel to the atom's spin.", "The dipolar part is summed over the spin density of the run without spin–orbit coupling. It leaves out each atom's field on itself, taking an atom to be all the points that lie nearest to it. With touching spheres as the atoms, it would be +0.03 meV per magnetic atom, in place of +0.02.", "In its projected form, r²SCAN sees the spin density only along the direction that is being tested, so a tilt of the spins away from that direction has no exchange field.", "The finest k-mesh has 8,748 points. The directions' energies are summed on it by tetrahedra, which have no smearing but converge more slowly with the k-mesh. The density, the spin and orbital moments and the elements' shares have a Gaussian smearing of 0.1 eV. The PAW data and the cutoff, of 528 eV, are the defaults of the DFT code."]}, "run_times": {"this_property": ["r²SCAN single point (11 atoms, 324 k-points, spin-polarised): 20 s on 8 vCPUs (Intel Xeon).", "NumPy and SciPy, dipolar sum over the spin density: 4 s on 8 vCPUs (Intel Xeon).", "r²SCAN single point with force-theorem magnetic anisotropy, continued from the converged state, 2 runs (11 atoms, 324 k-points, spin-polarised): 3.2 min (2,592-point k-mesh for the non-self-consistent bands) and 8.0 min (8,748-point k-mesh for the non-self-consistent bands) on 8 vCPUs (Intel Xeon).", "Together these used 92 vCPU-minutes."]}}